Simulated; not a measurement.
{"property": "XPS core-level shifts at a defect", "host": "tetragonal SrTiO₃", "formula": "SrTiO3", "space_group": "I4/mcm", "defect": "Au on a site of Ti", "symbol": "Au_Ti(-3)", "charge": -3, "series": ["Core-level shifts of the host's atoms around a guest on a site of Ti in tetragonal SrTiO₃"], "method": "Every value is calculated by DFT, and not measured, in the plane-wave PAW program VASP 6.6.1. The cell has 130 sites, on a lattice from r²SCAN in our DFT code, with one mean-value k-point, a cutoff of 410 eV and the PAW files Au, O, Sr_sv and Ti_sv. The start is the lowest state of this charge in an earlier search of many sites, shapes and spins, in r²SCAN and HSE06. Its relaxation is in the meta-GGA r²SCAN, as a closed shell. That state's bonds, charges and core levels are used to choose at most three atoms, within 5.5 Å of the defect. On that structure, r²SCAN, the screened hybrid HSE06 and the GGA PBEsol give each one's binding energy as the difference of two total energies (ΔSCF), without and with a whole core hole. Its electron leaves the cell, the valence electrons relax, and the atoms and the other core electrons are held. The hole has no spin, and there is no spin–orbit coupling. Such an energy holds a constant of the PAW file, so only its shift is given, from a reference in the same supercell. Our own code aligns each cell with the perfect one by its far atoms' core levels, and takes out the potential of a charged defect's images, as Kumagai and Oba's point charges (Phys. Rev. B 89, 195205) in the crystal's calculated static permittivity. Bader charges are from critic2, with the smooth valence density summed in the whole density's basins, so they can differ from all-electron ones. The warm-ups start from neutral atoms' density, which in a charged cell draws a harmless warning from VASP's mixer (BRMIX).", "definitions": "A positive shift is to a higher binding energy. It's that between two peaks of one sample, with one Fermi level, in the limit of few defects. A defect that moves the Fermi level also moves all the peaks together, which isn't counted. A charged defect's own potential is counted, with no screening by free carriers or by a nearby defect of the other sign. The initial-state part is from the Kohn–Sham core level in the ground state, and the screening part is the rest, which is negative where the electrons screen the hole better than at the reference. The final state is the one that an SCF with a closed shell reached, and there are no satellites, widths or intensities. Few atoms lie beside a dilute defect, so a shift doesn't show that its peak could be seen. A small v is a vacancy.", "lab_check": "This method missed its lab check, whose mark was a mean miss of 25%. On 36 shifts of a host's atom with one or two known bonds changed, r²SCAN's mean miss was 0.63 eV, or 56% of the measured shifts' mean size (59% in HSE06 and 52% in PBEsol). Of the 34 that were measured at 0.3 eV or more, it gave 33 the right sign and 1 almost no shift, but it gave the smaller shift of Si–H in silicon the wrong sign. All are lines of O, C, Si, Ge or As, so no metal's line was checked, and none was measured at a lone defect in a bulk crystal. They are of the same bond at a surface, at an interface or in a film, where its strain, screening and charge differ. Our shift was too large in 13 of the 14 where our defect was charged (mostly O–H), and too small in 15 of the 22 where it was neutral. On 6 shifts between two forms of a guest, mostly in heavily doped or implanted samples, r²SCAN's mean miss was 2.55 eV (89%), with every sign right. Most of that miss is from two shifts in SiO₂ between forms of opposite charge, which it made about 2.5 times too large.", "known_error": "In our tests in r²SCAN, a cell about twice as large moved 35 shifts at 16 charged defects by a mean 0.02 eV (1.5% of their mean size) and at most 0.08, and 12 shifts at 6 neutral ones by a mean 0.04 eV (6%) and at most 0.15, at a deep defect in silicon. A cutoff of 600 eV with harder PAW files for the light elements moved 20 shifts by a mean 0.01 eV (0.7%). Like atoms' core levels in the perfect cells differ by up to 0.04 eV, and mostly by under 0.01, so a shift of under 0.1 eV means little. Searching 47 defects again, with three times the random moves, found a state that was over 0.1 eV lower at 5 of their 154 stable charges (3%), all in oxides.", "notes": ["Au's own line isn't given, as this defect is the reference for Au's other forms in this crystal."], "lines": [{"line": "Sr 3d", "atom": "Sr6", "which": "the Sr whose bonds the defect changes most, or one of several such, which is on or near a site of its own, 2.9 Å from the nearest part of the defect", "neighbours_in_r²SCAN": "10 O at 2.54 to 3.13 Å and 1 Au at 2.89 Å", "Bader_charge_in_r²SCAN_e": 1.57, "against": "the line of Sr in the perfect crystal", "shift_eV": {"r²SCAN": -0.38, "HSE06": -0.37, "PBEsol": -0.36}, "agreement_between_methods": "The three methods agree on the sign. They span 0.02 eV, or 5% of their mean size.", "parts_in_r²SCAN_eV": {"initial_state": -0.19, "screening": -0.19}, "alignment_and_images_included_in_r²SCAN_eV": 0.0, "reference_sites_in_r²SCAN": [{"neighbours": "12 O at 2.67 to 2.85 Å", "Bader_charge_e": 1.63}], "shift_in_r²SCAN_in_a_cell_of_270_sites_eV": -0.29}, {"line": "O 1s", "atom": "O2", "which": "the O whose bonds the defect changes most, or one of several such, which is on or near a site of its own, 2.0 Å from the nearest part of the defect", "neighbours_in_r²SCAN": "1 Ti at 1.86 Å, 1 Au at 1.98 Å and 2 Sr at 2.36 to 2.45 Å", "Bader_charge_in_r²SCAN_e": -1.15, "against": "the line of O on the same kind of site in the perfect crystal", "shift_eV": {"r²SCAN": 0.1, "HSE06": 0.05, "PBEsol": 0.21}, "shift_from_the_mean_line_of_all_its_sites_eV": {"r²SCAN": 0.1, "HSE06": 0.05, "PBEsol": 0.21}, "agreement_between_methods": "The three methods don't settle the sign, as at least one is within 0.1 eV of zero. They span 0.16 eV, or 133% of their mean size.", "parts_in_r²SCAN_eV": {"initial_state": 0.06, "screening": 0.04}, "alignment_and_images_included_in_r²SCAN_eV": 0.0, "reference_sites_in_r²SCAN": [{"is_this_atom's": true, "share": 0.67, "neighbours": "2 Ti at 1.96 Å and 4 Sr at 2.67 to 2.85 Å", "Bader_charge_e": -1.31, "shift_from_the_mean_eV": 0.0}, {"share": 0.33, "neighbours": "2 Ti at 1.96 Å and 4 Sr at 2.76 Å", "Bader_charge_e": -1.31, "shift_from_the_mean_eV": 0.01}], "shift_in_r²SCAN_in_a_cell_of_270_sites_eV": 0.11}, {"line": "Ti 2p", "atom": "Ti19", "which": "of the Ti at and around the defect, the one with the largest initial-state shift, which is on or near a site of its own, 4.6 Å from the nearest part of the defect", "neighbours_in_r²SCAN": "6 O at 1.75 to 2.10 Å", "Bader_charge_in_r²SCAN_e": 2.23, "against": "the line of Ti in the perfect crystal", "note": "With the hole the lowest empty level lies only 0.10 eV in r²SCAN and 0.12 eV in PBEsol above the highest filled one, at this k-point. So some charge may have fallen towards that hole, or another final state may lie close by, and this shift is less sure.", "shift_eV": {"r²SCAN": -0.53, "HSE06": -0.63, "PBEsol": -0.48}, "agreement_between_methods": "The three methods agree on the sign. They span 0.15 eV, or 27% of their mean size.", "parts_in_r²SCAN_eV": {"initial_state": -0.73, "screening": 0.2}, "alignment_and_images_included_in_r²SCAN_eV": 0.01, "reference_sites_in_r²SCAN": [{"neighbours": "6 O at 1.96 Å", "Bader_charge_e": 2.29}], "shift_in_r²SCAN_in_a_cell_of_270_sites_eV": "No value. With the core hole, the electrons didn't pass our tests of convergence."}], "structure_in_r²SCAN": {"shape": "One Au lies 0.95 Å from a 6-fold site of Ti, with 4 O at 1.98 to 2.45 Å and 2 Sr at 2.89 to 2.90 Å. Of the host's other atoms, these have drawn together: Sr–O from 2.85 to 2.36 Å. Of the host's other atoms, these have drawn apart: O–Sr from 2.67 to 3.50 Å.", "largest_force_eV_per_Å": 0.02, "triplet_above_the_closed_shell_at_this_structure_and_k_point_eV": 2.08, "nearest_and_most_shifted_atoms": {"columns": "atom, x, y and z (Å from the defect's middle), Bader charge (e), and initial-state shift (eV; O 1s, Sr 3d and Ti 2p) from its own site in the perfect crystal, or for one of the defect's own atoms from its reference", "rows": ["Au1 0.000 0.000 0.000 +0.42 –", "O2 0.984 -1.132 1.298 -1.15 +0.06", "O3 -0.814 0.993 -1.512 -1.15 +0.07", "O4 -2.218 -0.804 0.648 -1.20 -0.43", "O5 1.074 1.986 0.946 -1.20 -0.39", "Sr6 -0.534 -2.469 -1.403 +1.57 -0.19", "Sr7 2.480 0.540 -1.393 +1.57 -0.17", "O8 -0.652 0.443 2.789 -1.18 -0.51", "O9 -1.838 2.123 0.756 -1.18 -0.52", "Ti10 2.296 -2.283 0.656 +2.27 -0.33", "Ti11 -0.486 0.478 -3.269 +2.27 -0.33", "O12 2.132 -2.294 -1.228 -1.31 +0.04", "O13 0.984 -0.741 -3.194 -1.31 +0.10", "Sr14 -3.209 0.501 -1.262 +1.62 -0.16", "Sr15 2.251 0.504 2.615 +1.62 -0.18", "Sr16 -0.570 -2.258 2.677 +1.61 -0.20", "Ti17 -3.240 -2.246 0.648 +2.24 -0.70", "Ti18 2.292 3.234 0.673 +2.24 -0.71", "Ti19 -0.467 0.496 4.528 +2.23 -0.73", "Ti20 -3.196 3.226 0.662 +2.23 -0.70"]}, "primitive_cell_Å": ["-5.5178 0.0000 0.0000", "0.0000 -5.5178 0.0000", "2.7589 2.7589 3.9129"], "supercell_matrix": [[-2, 1, 0], [-1, -1, 1], [2, 1, 3]], "nearest_image_Å": 12.3}, "run_times": ["r²SCAN relaxation in VASP, with core levels and a triplet's single point (130 atoms): 1,113 s on 16 vCPUs (AMD EPYC).", "r²SCAN relaxation of the perfect cell in VASP, with core levels and Bader charges (130 atoms): 259 s on 16 vCPUs (AMD EPYC).", "r²SCAN single point in VASP, and its Bader charges in critic2, 2 runs (130 atoms): 164 to 336 s each on 16 vCPUs (AMD EPYC).", "r²SCAN single points without a core hole and with each, in VASP, from a semilocal warm-up, 4 runs (130 atoms): 279 to 1,287 s each on 16 vCPUs (AMD EPYC).", "HSE06 single point without a core hole, in VASP, from a semilocal warm-up, 2 runs (130 atoms): 1,049 to 1,361 s each on 16 vCPUs (AMD EPYC).", "HSE06 single point with a core hole, in VASP, from a semilocal warm-up, 7 runs (130 atoms): 908 to 3,062 s each on 16 vCPUs (AMD EPYC, Intel Xeon).", "PBEsol single points without a core hole and with each, in VASP, from a semilocal warm-up, 4 runs (130 atoms): 173 to 794 s each on 16 vCPUs (AMD EPYC, Intel Xeon).", "PBEsol single point without a core hole, in VASP, from a semilocal warm-up (130 atoms): 203 s on 16 vCPUs (AMD EPYC).", "r²SCAN relaxation in VASP, with core levels and a triplet's single point (270 atoms): 5,066 s on 32 vCPUs (AMD EPYC).", "r²SCAN relaxation of the perfect cell in VASP, with core levels (270 atoms): 1,145 s on 32 vCPUs (AMD EPYC).", "r²SCAN single points without a core hole and with each, in VASP, from a semilocal warm-up, 4 runs (270 atoms): 1,060 to 6,671 s each on 32 vCPUs (AMD EPYC, Intel Xeon)."]}